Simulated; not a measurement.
{"formula": "Al4SnSe7", "space_group": "Pc", "property": "point defect", "of": {"defect": "Sb on Sn's site"}, "method": {"name": "r²SCAN+rVV10 supercell at one k-point, searched from several starting structures in PBEsol, corrected for its size, and set against HSE06's band edges", "program": "VASP 6.6.1, with our DFT code for the band edges and the permittivity, and pydefect 0.10.1 for the correction"}, "notes": ["Charges from +1 to −3 were calculated, in a supercell of 48 atoms whose images lie 10.1 Å apart. There, at one mean-value k-point, away from Γ, VASP relaxed 20 defect structures with PBEsol, and then, with r²SCAN+rVV10, the best at each charge that the defect held. A relaxation stops, often at its first step in the second functional, once it is predicted to gain under 4 meV more in the first or 8 meV in the second, and that gain is counted. One that runs out of steps may have up to 50 meV left. The size correction (after Kumagai and Oba) uses a static permittivity of 7.3 to 19.4 by axis.", "The remaining notes are on the crystal's structure and ground state.", "The gap in r²SCAN+rVV10 is typically 20 to 30% too narrow, by our tests."], "caution": "Some of these results are doubtful; see the notes after them.", "structure": {"cell": {"a": 7.597, "b": 6.685, "c": 13.022, "beta": 106.45}, "sites": [["Al", "2a", 0, 0.0598, 0], ["Al", "2a", 0.2489, 0.4235, 0.5067], ["Al", "2a", 0.3708, 0.2467, 0.2404], ["Al", "2a", 0.5041, 0.0722, 0.0025], ["Sn", "2a", 0.8457, 0.3657, 0.1917], ["Se", "2a", 0.0914, 0.0582, 0.1922], ["Se", "2a", 0.2144, 0.2437, 0.9266], ["Se", "2a", 0.3669, 0.4165, 0.693], ["Se", "2a", 0.4807, 0.2654, 0.4364], ["Se", "2a", 0.6058, 0.053, 0.1946], ["Se", "2a", 0.7304, 0.2618, 0.9534], ["Se", "2a", 0.958, 0.2732, 0.4354]], "relaxed_in": "r²SCAN+rVV10", "starting_structure": "a guess, made by putting other elements into another crystal's structure, and relaxing or resizing it with learned potentials"}, "values": {"host_band_gap_eV": 3.21, "stable_charges": [1, -1, -3], "further_charges_may_be_stable": true, "transition_levels": [{"charges": "+1/-1", "above_valence_band_eV": 1.91, "below_conduction_band_eV": 1.3}, {"charges": "-1/-3", "above_valence_band_eV": 2.72, "below_conduction_band_eV": 0.49}], "formation_energy_with_fermi_level_at_valence_band_top_eV": {"+1": -0.81, "0": 1.21, "-1": 3.01, "-2": 5.78, "-3": 8.45}, "formation_energy_with_fermi_level_in_mid_gap_eV": 0.8, "growth_for_these_energies": {"favours_the_defect": "most", "chemical_potentials_from_elements_at_0_K_eV": {"Sb": -0.28, "Sn": -0.74}, "in_equilibrium_with": ["solid Al₂Se₃ (structure by analogy)", "solid Al₂SbSe₄ (structure by analogy)"]}, "capture_of_a_carrier": {"charge_before": -1, "captures": "hole", "zero_phonon_line_eV": 1.81, "relaxation_energy_eV": 0.81, "mean_phonon_energy_meV": 22, "huang_rhys_factor": null, "classical_barrier_to_nonradiative_capture_eV": 0.31, "emission_peak_if_radiative_eV": 1.0, "emission_width_at_300_K_eV": 0.49}}, "ground_state": {"method": "r²SCAN+rVV10", "program": "our DFT code", "energy_above_hull_meV_per_atom": 0, "magnetic_order": "none"}, "notes_on_the_results": {"notes": ["Aligned by the mean electrostatic potential, HSE06's valence-band top lies 0.26 eV below r²SCAN+rVV10's, and its conduction-band bottom 0.16 eV above r²SCAN+rVV10's, whose gap is 2.79 eV with the supercell's settings. These values leave out spin–orbit coupling, which narrows the ground state's gap by 0.07 eV. Unless it is said below, a deep level stays put while those edges move, so its depth changes by that edge's shift.", "The level (+1/−1) takes more than one electron at once (negative U), and there the charge 0 lies 0.10 eV higher. The level (−1/−3) takes more than one electron at once, but there the charge −2 lies 0.05 eV higher, so near that a negative U isn't shown.", "At a charge of +1, it has 4 Se at 2.65 to 2.94 Å, where Sn had 4 Se at 2.78 to 3.11 Å, and lies 0.3 Å off the site. At a charge of −1, it has 2 Se at 2.67 to 2.74 Å and 2 Al at 2.80 to 3.19 Å, where Sn had 4 Se at 2.78 to 3.11 Å (of which 2 Se are now 3.83 to 4.29 Å away), and lies 1.5 Å off the site. At a charge of −3, it has 2 Al at 2.61 to 2.76 Å and 1 Se at 2.69 Å, where Sn had 4 Se at 2.78 to 3.11 Å (of which 3 Se are now 3.79 to 3.96 Å away), and lies 1.7 Å off the site, and one Se atom has moved 1.1 Å away from the defect's site.", "At a charge of −1 the defect can capture a hole from the valence-band top, which frees 1.81 eV. The atoms then move, by 18.7 amu^½ Å in mass-weighted distance, and give 0.81 eV to phonons, so the emission peaks at 1.00 eV. Of that relaxation, 0.15 eV is the correction for the cell's size, mostly for the ions' polarisation beyond it. The motion and its forces are only those within the cell. By the forces that set off that motion, the phonons' mean energy is 22 meV, and so the Huang–Rhys factor is 37. That makes the band 0.31 eV wide at half its height in the cold, and 0.49 eV at 300 K. The two states' parabolas cross 0.31 eV up, which is the classical barrier to capture without light. Any error in HSE06's gap passes into these energies. This capture is at the level (0/−1), 1.81 eV above the valence-band top and 1.40 eV below the conduction-band bottom. That isn't among the levels above, since the state at a charge of 0 misses being stable by 0.10 eV where it comes nearest. In that state, with one unpaired electron and 63% of the atoms' spin on one Sb, it has 4 Se at 2.67 to 3.20 Å, where Sn had 4 Se at 2.78 to 3.11 Å. Stiff modes rule the phonons' mean energy, and far softer ones the atoms' motion, so that Huang–Rhys factor can't be trusted. The hole is taken from its band's edge, though by this method it first traps itself in this crystal, by perhaps 0.23 eV, which would lower the zero-phonon line by as much. In our tests in GaN, this method's emission peaks were 0.15 to 0.9 eV too low.", "At a charge of −3 at least one starting structure didn't settle, or rearranged the whole cell, and is left out.", "With the Fermi level less than 0.81 eV above the valence-band top, or less than 0.39 eV below the conduction-band bottom, its energy is below zero, so it would form until it had pushed the Fermi level back.", "Only the nearest neighbours are listed, so longer bonds may be left out. HSE06 often makes so wide a gap too narrow, by a few tenths of an eV or, in the widest, by over 2 eV, so levels may lie further from one edge or both than is given, and one just inside the true gap may be missed. The edges' error also passes into the formation energies of charged states, and of those with a shallow or localised carrier."], "on_the_method": {"known_error": "Twenty donors' levels were 0.15 eV from measured ones on average, but the seven deeper than 0.1 eV were 0.4 off and the worst 1.4; formation energies were 0.5 eV off for Schottky and Frenkel pairs, nearly all in halides, and a like calculation of neutral oxygen vacancies was 0.8 eV off."}}, "run_times": {"this_property": ["Our DFT code, r²SCAN single point (24 atoms, 18 k-points): 26 s on 4 vCPUs (AMD EPYC).", "Our DFT code, r²SCAN single point (24 atoms, 72 k-points): 26 s on 16 vCPUs (AMD EPYC).", "Our DFT code, r²SCAN single point with band energies, 5 runs (24 atoms): from 15 s (18 k-points, bands at 8 k-points) to 51 s (18 k-points, bands at 69 k-points) on 16 vCPUs (AMD EPYC), summing to 2.4 min.", "Our DFT code, HSE06 single point with band energies (24 atoms, 18 k-points, bands at 5 k-points): 4.8 min on 32 vCPUs (AMD EPYC).", "Our DFT code, r²SCAN DFPT Γ-point phonons, permittivity and Born charges with their ground state (24 atoms, 18 k-points, further k-points of its own for the field's response): 2.7 min on 16 vCPUs (AMD EPYC).", "Our DFT code, r²SCAN DFPT Γ-point phonons with their ground state (24 atoms, 60 k-points): 3.5 min on 16 vCPUs (AMD EPYC).", "pydefect, finite-size charge corrections, 22 runs: 2 to 3 s each on 4 vCPUs, summing to 47 s.", "Its runs, timed or not, include those on the perfect crystal, and any on an element, but not those behind its hull of competing phases."]}}